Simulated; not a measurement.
{"film": "amorphous In–Zn oxide (In:Zn = 5:1)", "defect": "an oxygen vacancy", "method": "Plane-wave PAW DFT in VASP 6.6.1, with the potentials In_d, Ga_d_GW, Zn, O and H, at 450 eV, in a periodic amorphous cell of about 72 metal atoms, made self-consistent at the one k-point (¼, ¼, ¼). Each run begins with a rough one in PBEsol, which in a charged cell gives a BRMIX warning, as it starts from neutral atoms. Every run is a single point at a structure that r²SCAN relaxed in our DFT code, in a cell that a learned potential had quenched. A defect's structure is a minimum from a search about one site. It needn't be the lowest there, nor its charge the stable one. The cell has one defect for about 100 O, and a uniform background cancels any charge. Its O are matched to the perfect film's by the least movement, which also names any vacant site, and a distance from the defect is from the nearest of that site and its H. r²SCAN and LAK are meta-GGAs, and HSE06 is a screened hybrid. A shift is a core electron's binding energy, as XPS sees it, less its element's mean in the perfect cell. An initial-state shift has no hole, and is that of the depth of r²SCAN's 1s level, for the metals too. A shift with the hole comes from the cost in total energy of taking an electron from one atom's O 1s, In 3d, Ga 2p or Zn 2p shell and out of the cell, while the valence electrons relax, without spin, and the atoms and the other core electrons are held. That cost less the 1s level's depth is set against its mean over eight O, or two atoms of that metal, drawn at random from the perfect cell, and the difference is added to the initial-state shift. A defect's cell is aligned with the perfect one on the levels of the half of the atoms that lie furthest from the defect. The atoms described are any hydroxyl's O, the nearest metal to any H on metal and, where electrons are trapped, the nearby metal or pair of metals whose spheres gain most s electrons in r²SCAN. Beside an H, those must also match the metals that hold the electrons in our DFT code. If that leaves no O or no metal, the most changed one is added, which is that within 4 Å whose 1s level the defect moves most, up or down. In, Ga and Zn count as bonded to O within 2.65, 2.35 and 2.5 Å, and to H within 2.45, 2.2 and 2.25, and H to O within 1.3.", "film's_making": "The film is modelled by 7 cubic, periodic and stoichiometric cells of 174 atoms, with no surface and no hydrogen of their own. A learned potential cooled each from a melt, at 30 K/ps from 1,900 to 700 K, at no pressure. Most compositions were cooled more slowly, but those like this one then tend to crystallise. 1 more of this film's cells was dropped for beginning to crystallise. r²SCAN relaxed the cells to zero pressure, though a cube keeps a shear stress of about 1 GPa, and aged them: it put a vacancy (neutral, and +2) or a proton at each O, or a hydride beside each metal atom, relaxed, undid that and relaxed again, and kept any form that was over 0.04 eV lower with no O–O or metal–metal bond. A wider search can still find lower ones. A sputtered or ALD film isn't made so, and its structure may differ.", "known_errors": "An initial-state shift can have the wrong sign beside a defect: in our first 450 or so defects, r²SCAN's hole added 0.4 to 1.0 eV at a hydroxyl, and took 0.3 to 1.0 eV from a metal with trapped electrons, 0.2 ± 0.1 from a hydride's metal and 0.1 ± 0.2 from an O beside a vacancy. Beside a charged defect that was alone, with no free carriers, the shifts would be roughly 0.2 eV higher for each positive charge and lower for each negative one, which can be 100% of them, and that isn't added. The few drawn atoms leave the zero of the shifts with a hole unsure by about 0.04 eV, or 8% of a shift of 0.5 eV. In five defects' cells, a cutoff of 600 eV or four k-points moved r²SCAN's shifts by at most 0.01 eV, or 2% of their mean size. Between gases, such shifts were within about 5% of those of PySCF with all electrons, though each metal had only two or three gases. No larger cell was tried, and no second code has repeated a film.", "lab_check": "Against hydroxyls' measured O 1s shifts in eight crystalline hydroxides and oxyhydroxides, r²SCAN's were 14% (0.16 eV) off on average, mostly too small, which passes our bar of 25%. LAK's and HSE06's were 12% off. In amorphous InGaZnO₄, ZnGa₂O₄ and ZnAl₂O₄, seven separations of O 1s from a metal's line, less the same in that metal's own oxide, were 92% (0.23 eV) off in r²SCAN, which misses that bar, though the sources themselves scatter by 0.1 to 0.3 eV. The shifts of metal–metal bonds in GaSe and InSe had the right sign and were 33% too small, but are too few for a test. No shift at a vacancy or a hydride was checked.", "series": "XPS shifts: oxygen vacancies in amorphous In–Zn oxide (In:Zn = 5:1)", "cell": {"name": "cell 2, site 84", "atoms_with_no_defect": "In60 Zn12 O102", "side_Å": 13.31, "film's_density_g/cm³": 6.63}, "charge": "+2", "metals_about_the_vacant_site_in_the_perfect_film": "In2Zn", "atoms_within_4_Å_of_the_defect_or_described_below,_by_their_numbers_in_this_cell,_xyz_in_Å": "the vacant site: 0.00 0.00 0.00; O 141: 0.79 1.47 -0.61; O 125: 0.99 -0.71 1.48; In 34: -1.21 -1.28 0.83; Zn 61: -0.85 0.91 -1.58; In 24: 2.20 -0.02 -0.31; O 113: -2.38 -0.06 -0.42; O 90: -0.52 -2.80 -0.39; In 10: 0.42 0.80 2.89; O 127: -1.55 -0.26 2.64; O 102: -0.30 0.18 -3.22; In 47: -0.16 3.22 0.32; O 131: -1.73 2.61 -1.02; O 132: 0.57 2.69 2.16; O 158: 3.16 -1.89 -0.39; O 98: 2.88 -0.01 -2.41; In 46: -3.55 1.70 0.10; O 154: -2.54 2.45 1.80", "about_this_form": ["This form is a minimum in r²SCAN, but not in HSE06. Relaxing it in HSE06 in our DFT code led to another structure, with a move of 0.6 Å. All values here, HSE06's included, are at r²SCAN's structure."], "atoms": [{"line": "O 1s of atom 125", "is": "the most changed O within 4 Å", "neighbours_(and_how_many_O_each_metal_has)": "In at 2.14 Å (6 O), In at 2.21 Å (5 O), In at 2.27 Å (5 O), In at 2.36 Å (5 O)", "from_the_defect_Å": 1.92, "in_the_perfect_film": "In at 2.09 Å (5 O), In at 2.13 Å (5 O), In at 2.20 Å (6 O), In at 2.28 Å (5 O)", "moved_from_there_Å": 1.09, "initial-state_shift_in_r²SCAN_eV": 0.57, "of_which_the_change_from_the_perfect_film_eV": 0.52, "shift_with_the_hole_eV": {"r²SCAN": 0.38, "LAK": 0.42, "HSE06": 0.4}}, {"line": "In 3d of atom 34", "is": "the most changed metal within 4 Å", "neighbours": "O at 2.07, 2.10, 2.11, 2.23 and 2.36 Å; nearest metal In at 3.10 Å", "from_the_defect_Å": 1.95, "in_the_perfect_film": "O at 2.06, 2.07, 2.09, 2.20 and 2.31 Å; nearest metal In at 3.17 Å", "moved_from_there_Å": 0.36, "initial-state_shift_in_r²SCAN_eV": 0.32, "of_which_the_change_from_the_perfect_film_eV": 0.55, "shift_with_the_hole_eV": {"r²SCAN": 0.23, "LAK": 0.24, "HSE06": 0.25}}], "other_atoms_within_4_Å": {"columns": "the atom (and its neighbours), its distance from the defect in Å, its initial-state shift in r²SCAN, and the change in that from the perfect film, in eV", "rows": ["O 141 (In2Zn, was In3Zn) 1.77 -0.23 0.27", "Zn 61 (4 O) 2.02 0.04 0.37", "In 24 (5 O, was 6 O) 2.22 0.31 0.20", "O 113 (In3Zn, was In3) 2.42 0.35 0.38", "O 90 (In3) 2.88 -0.15 0.20", "In 10 (6 O, was 5 O) 3.02 0.24 -0.01", "O 127 (In4) 3.07 0.14 -0.09", "O 102 (InZn2) 3.23 -0.44 0.10", "In 47 (5 O) 3.24 0.02 -0.04", "O 131 (In3Zn) 3.29 0.09 -0.18", "O 132 (In3) 3.50 -0.08 -0.02", "O 158 (In3) 3.70 -0.06 0.28", "O 98 (In3Zn) 3.76 0.15 0.10", "In 46 (6 O, was 5 O) 3.94 -0.16 -0.14", "O 154 (In3) 3.96 -0.17 -0.09"]}, "initial-state_shifts_in_r²SCAN_of_the_cell's_101_O": {"mean_change_from_the_perfect_film_of_the_11_within_4_Å_eV": 0.13, "greatest_eV": {"here": 0.8, "at_the_same_sites_in_the_perfect_film": 0.62}, "number_over_+0.8_eV": {"here": 0, "at_the_same_sites_in_the_perfect_film": 0}}, "rough_addition_to_the_shifts_beside_the_defect_if_it_were_alone,_with_no_background_or_free_carriers,_as_a_point_charge_in_the_film's_calculated_static_permittivity_eV": 0.33, "mean_seconds_for_one_hole_on_16_vCPUs,_with_the_last_two_starting_from_r²SCAN's_orbitals": {"the start in PBEsol": 190, "r²SCAN": 299, "LAK": 376, "HSE06": 1856}, "run_times": ["r²SCAN ground state, with core levels and field gradients, in VASP, 2 runs (173 to 174 atoms): 627 to 718 s each on 16 vCPUs (AMD EPYC).", "single points with a core hole in r²SCAN, then LAK, then HSE06, in VASP, 2 runs (173 atoms): 2,324 to 3,123 s each on 16 vCPUs (AMD EPYC, Intel Xeon).", "LAK ground state, with core levels and field gradients, in VASP (173 atoms): 1,116 s on 16 vCPUs (AMD EPYC).", "HSE06 ground state, with core levels and field gradients, in VASP (173 atoms): 3,416 s on 16 vCPUs (AMD EPYC)."]}